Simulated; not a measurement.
{"series": "Scattering at the faces of NiAl (CsCl type), with an ordered layer of O, with one on each of the face's smallest repeats", "what_changes": "the face", "about": "These values are gathered from the members' own records, and the series may have further members that aren't given here. A pair of members is compared in the methods that have both. The methods disagree on it if two put it in opposite orders, each by more than any stated margin, and it's otherwise too close to tell if one is within that margin. Signs are counted likewise. A percentage is null where the mean size is within the margin. Agreement between methods doesn't show that they're right.", "quantities": [{"quantity": "drift_lost", "methods_and_checks": ["Plane-wave PAW DFT in the DFT code gave the probabilities with which the face reflects each Bloch state at the Fermi level of a half-infinite crystal into each other one. Boltzmann's equation then gave what that costs a current along the face, with the crystal's own band velocities and one mean free path for all states. Nothing is fitted. Structures were relaxed in r²SCAN (with rVV10 under a sheet), in cells about 1 nm wide, but for steps and ordered layers. A learned potential first relaxed any defects and roughness, and annealed or melted any cover that was laid at random, which may have ordered. All methods share those structures. Faces and their endings were chosen by their geometry, and not by their energies. drift_lost is 0 for a face that keeps every electron's velocity along it, and 1 for a diffuse one, and it passes 1 where electrons are turned back. One minus it is the specularity that gives a thick film the same resistivity under Fuchs' boundary condition on this crystal's own Fermi surface. That isn't the one that the free-electron formula would fit, nor the share that keeps its wavevector. The added resistivity times the thickness is for one such face on a film that is much thicker than the mean free path, and doesn't depend on that path. Both are means over the current's directions in the face, unless one is named. A point defect's cross-section is the rise in drift_lost over the flat bare face's, times the area for each defect. The atoms are frozen. Left out are roughness on scales beyond the cell, any conduction by surface states or by a covering layer itself, collisions while an electron lingers at the face, and a thin film's own quantised bands. This method missed its lab check. The main method differed from 14 measured rises in resistivity of thin single-crystal films, of 6 elemental metals, by a factor of 1.8 on average (all too low), with a guessed roughness or cover and the other face diffuse. In the one magnet it was over fourfold too low. It differed from 12 measured effects of covering or roughening a face by a factor of 2.0 on average, and on differences between one metal's covers did hardly better than predicting none. Nearly all of those measurements are from one laboratory. No compound has a firm check. Earlier calculations of scattering at faces missed too. For adsorbates in eight small cells, a cutoff of 570 eV, a thicker slab and a denser self-consistent mesh each moved drift_lost by at most 1.5%, four times the summed k-points by at most 3% (but one bare face's by 7%), and a deeper and finer relaxation by at most 6%. Cells 1.5 times as wide moved it by at most 3% for four rough faces and by +13% for an oxidised one, and raised four lone adsorbates' cross-sections by 0 to 23%. A smearing of 0.2 eV can itself change a face's reflections. Quantum wave packets, in tight-binding models fitted to DFT, were run on wide unrelaxed films 4 to 10 nm thick, with a lifetime of 15 fs. Their rise over the bulk's resistivity was the following multiple of this model's for the same finite film: 1.07 to 1.4 for rough Cu(111) and Cu(100), 1.4 to 1.6 for rough Rh(111), 1.6 to 2.4 for rough Mo(100), 0.8 to 0.9 for flat Cu(111), 1.2 to 1.3 for flat Rh(111), and 1.6 to 1.9 for flat Mo(100). On flat Cu(100) they gave a rise of 2 to 4%, where this model gives under 0.5%."], "members": [{"member": "NiAl(100), ending in Al", "note": "It has one in each 8.2 Å². The layer's amount and order were imposed, and its stability wasn't tested. The layer was given the face's own period, so it can change no wavevector along it, as one with a moiré or with disorder could.", "r²SCAN": 0.34, "PBEsol": 0.349, "LAK": 0.342}, {"member": "NiAl(110)", "note": "It has one in each 11.6 Å². The layer's amount and order were imposed, and its stability wasn't tested. The layer was given the face's own period, so it can change no wavevector along it, as one with a moiré or with disorder could.", "r²SCAN": 0.82, "PBEsol": 0.81, "LAK": 0.852}], "agreement": {"margin": 0.02, "all methods": {"on_each_member's_sign": {"agree": 2, "disagree": 0}, "on_each_pair's_order": {"agree": 1, "disagree": 0}}, "PBEsol against r²SCAN": {"on_each_member's_sign": {"agree": 2, "disagree": 0}, "on_each_pair's_order": {"agree": 1, "disagree": 0}, "mean_difference": -0.0005, "mean_absolute_difference_as_percent_of_the_mean_size": 1.6, "mean_absolute_difference_in_changes_between_members_as_percent_of_their_mean_size": 4.0}, "LAK against r²SCAN": {"on_each_member's_sign": {"agree": 2, "disagree": 0}, "on_each_pair's_order": {"agree": 1, "disagree": 0}, "mean_difference": 0.017, "mean_absolute_difference_as_percent_of_the_mean_size": 2.9, "mean_absolute_difference_in_changes_between_members_as_percent_of_their_mean_size": 6.3}}}, {"quantity": "one face's added resistivity times the film's thickness, in µΩ cm nm", "methods_and_checks": ["Plane-wave PAW DFT in the DFT code gave the probabilities with which the face reflects each Bloch state at the Fermi level of a half-infinite crystal into each other one. Boltzmann's equation then gave what that costs a current along the face, with the crystal's own band velocities and one mean free path for all states. Nothing is fitted. Structures were relaxed in r²SCAN (with rVV10 under a sheet), in cells about 1 nm wide, but for steps and ordered layers. A learned potential first relaxed any defects and roughness, and annealed or melted any cover that was laid at random, which may have ordered. All methods share those structures. Faces and their endings were chosen by their geometry, and not by their energies. drift_lost is 0 for a face that keeps every electron's velocity along it, and 1 for a diffuse one, and it passes 1 where electrons are turned back. One minus it is the specularity that gives a thick film the same resistivity under Fuchs' boundary condition on this crystal's own Fermi surface. That isn't the one that the free-electron formula would fit, nor the share that keeps its wavevector. The added resistivity times the thickness is for one such face on a film that is much thicker than the mean free path, and doesn't depend on that path. Both are means over the current's directions in the face, unless one is named. A point defect's cross-section is the rise in drift_lost over the flat bare face's, times the area for each defect. The atoms are frozen. Left out are roughness on scales beyond the cell, any conduction by surface states or by a covering layer itself, collisions while an electron lingers at the face, and a thin film's own quantised bands. This method missed its lab check. The main method differed from 14 measured rises in resistivity of thin single-crystal films, of 6 elemental metals, by a factor of 1.8 on average (all too low), with a guessed roughness or cover and the other face diffuse. In the one magnet it was over fourfold too low. It differed from 12 measured effects of covering or roughening a face by a factor of 2.0 on average, and on differences between one metal's covers did hardly better than predicting none. Nearly all of those measurements are from one laboratory. No compound has a firm check. Earlier calculations of scattering at faces missed too. For adsorbates in eight small cells, a cutoff of 570 eV, a thicker slab and a denser self-consistent mesh each moved drift_lost by at most 1.5%, four times the summed k-points by at most 3% (but one bare face's by 7%), and a deeper and finer relaxation by at most 6%. Cells 1.5 times as wide moved it by at most 3% for four rough faces and by +13% for an oxidised one, and raised four lone adsorbates' cross-sections by 0 to 23%. A smearing of 0.2 eV can itself change a face's reflections. Quantum wave packets, in tight-binding models fitted to DFT, were run on wide unrelaxed films 4 to 10 nm thick, with a lifetime of 15 fs. Their rise over the bulk's resistivity was the following multiple of this model's for the same finite film: 1.07 to 1.4 for rough Cu(111) and Cu(100), 1.4 to 1.6 for rough Rh(111), 1.6 to 2.4 for rough Mo(100), 0.8 to 0.9 for flat Cu(111), 1.2 to 1.3 for flat Rh(111), and 1.6 to 1.9 for flat Mo(100). On flat Cu(100) they gave a rise of 2 to 4%, where this model gives under 0.5%."], "members": [{"member": "NiAl(100), ending in Al", "note": "It has one in each 8.2 Å². The layer's amount and order were imposed, and its stability wasn't tested. The layer was given the face's own period, so it can change no wavevector along it, as one with a moiré or with disorder could.", "r²SCAN": 3.87, "PBEsol": 4.0, "LAK": 3.86}, {"member": "NiAl(110)", "note": "It has one in each 11.6 Å². The layer's amount and order were imposed, and its stability wasn't tested. The layer was given the face's own period, so it can change no wavevector along it, as one with a moiré or with disorder could.", "r²SCAN": 11.36, "PBEsol": 11.15, "LAK": 11.85}], "agreement": {"margin": 0.3, "all methods": {"on_each_member's_sign": {"agree": 2, "disagree": 0}, "on_each_pair's_order": {"agree": 1, "disagree": 0}}, "PBEsol against r²SCAN": {"on_each_member's_sign": {"agree": 2, "disagree": 0}, "on_each_pair's_order": {"agree": 1, "disagree": 0}, "mean_difference": -0.04, "mean_absolute_difference_as_percent_of_the_mean_size": 2.2, "mean_absolute_difference_in_changes_between_members_as_percent_of_their_mean_size": 4.5}, "LAK against r²SCAN": {"on_each_member's_sign": {"agree": 2, "disagree": 0}, "on_each_pair's_order": {"agree": 1, "disagree": 0}, "mean_difference": 0.24, "mean_absolute_difference_as_percent_of_the_mean_size": 3.3, "mean_absolute_difference_in_changes_between_members_as_percent_of_their_mean_size": 6.7}}}]}